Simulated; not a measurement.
{"formula": "AgCdF6", "space_group": "P-1", "property": "magnetocrystalline anisotropy and orbital moments", "method": {"name": "r²SCAN with spin–orbit coupling, by second variation with a local stand-in for r²SCAN's exchange–correlation kernel in the spins' response", "program": "dft", "known_error": "Our tests hardly cover such a crystal, and so don't give its error."}, "notes": ["These values belong to the calculated collinear order, which may well not be the real one, and another order would have others.", "Orbital moments are means over a site's atoms, within atomic spheres, in second variation, and positive where parallel to the atom's spin.", "With 4d and 5d ions we have set three insulators against measurements, whose sizes are uncertain by a factor of two or three. For SrRu₂O₆ and NaOsO₃ r²SCAN gave the measured easy axis, but a smaller size, by up to about five times, or fifteen with canting left out. For (NH₄)₂ReF₆, with rubidium standing in for its ammonium, it gave about twice the size that a powder's susceptibility suggests, and the other sign.", "The finest k-mesh has 640 points, with 129 empty bands and a smearing of 0.05 eV.", "The anisotropy is for 0 K, and includes the dipolar energy. We haven't tested the orbital moments against measurements.", "An element's sites are numbered as they come in the structure.", "The remaining notes are on the crystal's structure and ground state.", "r²SCAN can choose the wrong magnetic order, or give one to a crystal that really has none."], "caution": "Some of these results are doubtful; see the notes after them.", "values": {"anisotropy_constant_MJ_per_m3": 0.31, "anisotropy_energy_meV_per_magnetic_atom": 0.22, "easy_axis": "[−0.64 1 −0.63]", "hard_axis": "[0.52 1 0.32]", "direction_is_clear_of_the_known_error": null, "orbital_moments_μB": {"spins along [−0.64 1 −0.63]": {"Ag": 0.005, "F1": 0.001, "F2": 0.0}, "spins along [1 −0.14 −0.83]": {"Ag": 0.071, "F1": -0.002, "F2": -0.005}}}, "structure": {"cell": {"a": 5.009, "b": 5.172, "c": 5.686, "alpha": 65.5, "beta": 63.89, "gamma": 61.99}, "sites": [["Ag", "1a", 0, 0, 0], ["Cd", "1h", 0.5, 0.5, 0.5], ["F", "2i", 0.0647, 0.7776, 0.7666], ["F", "2i", 0.2338, 0.5989, 0.2448], ["F", "2i", 0.39, 0.0748, 0.7664]], "relaxed_in": "r²SCAN", "starting_structure": "a calculated one from the Alexandria database"}, "ground_state": {"method": "r²SCAN", "program": "dft", "energy_above_hull_meV_per_atom": 29, "magnetic_order": "antiferromagnetic"}, "notes_on_the_results": {"notes": ["In the calculated order, spins are parallel out to 5.24 Å, and opposed in all of the Ag–Ag pairs at 5.69 Å and in all at 5.89 Å. The real crystal's pattern can be another.", "These values may be far off, even in sign, since it is an insulator whose Ag has 4 of one spin's d orbitals, and 3 of the other's, over 80% full.", "Spin–orbit coupling is added to the collinear state by second variation. In r²SCAN the spin moments within atomic spheres are Ag ±0.39, F1 ±0.03, F2 ±0.21 μB. Without spin–orbit coupling, and on a rough k-mesh, the gap is about 0.5 eV.", "The easiest direction comes out as [−0.64 1 −0.63]. Spins along [1 −0.14 −0.83] cost 0.216 meV per magnetic atom more, and along [0.52 1 0.32], the hardest, 0.235. The barrier between the first two is K = 0.306 MJ/m³. In our tests on insulators semilocal functionals have missed by as much as this K, so which direction is easiest is in some doubt.", "In meV per magnetic atom, the energy along [1 −0.14 −0.83] less that along [−0.64 1 −0.63] is made of +0.212 from spin–orbit coupling in second variation and +0.003 from the dipolar fields of every atom's moment, an anion's too (without a sample's shape). Half the change in each element's spin–orbit energy is Ag +0.235, Cd +0.005, F −0.014. That splits what two elements cause together equally between them, and would add up to the first part if second order were exact.", "The remaining notes are on the crystal's structure and ground state.", "Without a U, the gap in r²SCAN of a compound with moments on an open d shell can be several times too narrow."]}, "run_times": {"this_property": ["r²SCAN single point with force-theorem magnetic anisotropy, 2 runs (16 atoms, 80 k-points, spin-polarised): 45 s and 3.5 min (640-point k-mesh for the non-self-consistent bands) on 16 vCPUs (Intel Xeon).", "pymatgen, Ewald sums of magnetic dipoles: 2 s on 4 vCPUs (Intel Xeon).", "Together these used 69 vCPU-minutes."]}}